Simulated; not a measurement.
{"formula": "HgBeTe2", "space_group": "Pna2_1", "property": "Bader charges", "method": {"name": "r²SCAN+rVV10, with Bader's analysis of the density", "program": "our DFT code", "known_error": "In our tests on over 100 crystals, our DFT code's and VASP's mean charges of an element differed by 0.01 e in the median, and by about 0.3 e at most, in perchlorates, where our DFT code's match a calculation with all the electrons."}, "notes": ["A Bader charge is not an oxidation state: in a salt it's usually smaller, and in an alloy it also counts how the atoms share the space.", "Our own script averages the atoms' charges, and gives any maximum of the density on a bond between two like atoms of a non-metal or metalloid to those atoms.", "The values leave out spin–orbit coupling.", "The remaining notes are on the crystal's structure and ground state.", "The gap in r²SCAN+rVV10 is typically 20 to 30% too narrow, by our tests.", "With spin–orbit coupling a gap in r²SCAN+rVV10 is usually too narrow, so it needn't be nearer the real one than the gap without."], "values": {"mean_charges_e": {"Hg": 0.17, "Be": 1.55, "Te": -0.86}, "mean_basin_volumes_Å3": {"Hg": 28.0, "Be": 3.0, "Te": 39.9}}, "structure": {"cell": {"a": 7.326, "b": 8.576, "c": 7.052}, "sites": [["Hg", "4a", 0.0863, 0.1244, 0], ["Be", "4a", 0.0735, 0.6259, 0.0058], ["Te", "4a", 0.0599, 0.6013, 0.6588], ["Te", "4a", 0.1067, 0.1481, 0.6034]], "relaxed_in": "r²SCAN+rVV10", "starting_structure": "a calculated one from the Alexandria database"}, "ground_state": {"method": "r²SCAN+rVV10", "program": "our DFT code", "energy_above_hull_meV_per_atom": 14, "magnetic_order": "none"}, "run_times": {"this_property": ["Our DFT code, r²SCAN+rVV10 single point with Bader charges (16 atoms, 96 k-points): 20 s on 16 vCPUs (AMD EPYC)."]}}